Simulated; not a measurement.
{"molecule": "MoF5(SH)", "what": "The cross section and rate for the ionisation of pentafluoro(sulfanyl)molybdenum by electrons, with its polarisability, in the gas", "formula": "HF5MoS", "ligands": {"SH": "sulfanyl"}, "about": "Each species is calculated as one molecule in vacuum, in its lowest form found. Molecules are chosen to fill series, and some have never been made.", "series": ["The ions of MoF5X, in the gas"], "method": {"structure": "The lowest form found of the neutral, a singlet, from starts that the learned potential OrbMol-v2 proposed. It was relaxed in ωB97X-D3(BJ), in PySCF.", "cross_section": "The binary-encounter-Bethe (BEB) model of Kim and Rudd (Phys. Rev. A 50, 3954), a formula with no fitted constant, on the binding and kinetic energies of Hartree–Fock orbitals from PySCF 2.15.1. Those are in def2-TZVP. The level with the largest share (96%) of the orbital that ωB97X-D3(BJ)'s ion lacks is moved to ωB97M-V's vertical ionisation energy, as is any that lies above that, and the others keep Hartree–Fock's energies, which are often too deep. The rates depend strongly on those levels, so they're rougher than the peak. It's the total over all the ions that a collision gives, but leaves out excitation followed by autoionisation. Orbitals of like energies are listed together. Atoms beyond Ne have that basis uncontracted, and SBKJC core potentials, after Huo and Kim (Chem. Phys. Lett. 319, 576). Ionisation from those cores is left out.", "on_G₀W₀'s_levels": "The same sum, on ωB97X-D3(BJ)'s orbitals in that basis, with their binding energies from PySCF's G₀W₀ (density-fitted, by analytic continuation), and with no level moved. Each estimates a band of the photoelectron spectrum, without spin–orbit coupling, though beyond about 20 eV a real band often breaks up into satellites. Levels that DFT puts deeper than 40 eV only keep DFT's energies, and are marked so. A level's make-up is Löwdin's, in the free atoms' orbitals.", "dipole_and_polarisability": "ωB97M-V without its VV10 term, in PySCF, with all electrons in x2c-TZVPPall and diffuse functions. The polarisability is the electronic part alone, from the dipole in small static fields."}, "checks_against_measurements": ["On 1 measured peak cross section of a transition metal's compound, BEB on Hartree–Fock's levels is off by 0.30 Å² (2.0%), but that is too few to judge. BEB on G₀W₀'s levels is off by 9.7%.", "The rates, and the cross sections away from the peak, aren't checked.", "On 23 measured first photoelectron bands of transition metals' compounds (mostly closed shells), G₀W₀ is off by a mean of 0.25 eV (2.6%) and at most 0.7 eV, which passes the limit of 5% that was set beforehand. Their deeper levels aren't checked.", "On 16 measured polarisabilities (of hydrides, halides, three metallocenes and OsO4), ωB97M-V is off by a mean of 0.31 Å³ (3.6%), which passes the limit of 6% that was set beforehand, as do its trends. It had no case like this one, so this counts as unchecked."], "vertical_ionisation_energy_eV": {"ωB97M-V": 11.1, "PBE0-D3(BJ)": 11.09, "r²SCAN-D4": 10.99, "B2GP-PLYP-D3(BJ)": 11.14, "CCSD(T)": 11.21}, "Hartree–Fock_orbitals_[binding_eV,kinetic_eV,electrons]": [[12.1, 27.4, 2, "moved to the ionisation energy"], [13.4, 34.9, 2], [16.2, 32.9, 2], [17.7, 87.6, 4], [17.9, 90.1, 2], [18.5, 86.5, 6], [19.1, 82.0, 6], [19.7, 77.4, 2], [20.7, 70.6, 4], [21.3, 73.3, 4], [22.2, 78.1, 2], [27.8, 14.3, 2], [43.1, 108.2, 6], [44.4, 104.4, 4], [59.3, 51.6, 6], [91.0, 33.7, 2], [716.7, 1013.4, 10]], "BEB_cross_section_Å²": {"12 eV": 0.0999, "15 eV": 0.539, "20 eV": 1.67, "30 eV": 5.04, "50 eV": 8.72, "70 eV": 10.2, "100 eV": 10.9, "200 eV": 9.86, "500 eV": 6.45, "1000 eV": 4.1}, "its_peak": {"eV": 108, "Å²": 10.9}, "BEB_rate_coefficient_for_Maxwellian_electrons_m³_per_s": {"kT = 2 eV": {"value": 7.9e-17, "with_the_methods'_highest_and_lowest_ionisation_energies": [7.5e-17, 8.4e-17]}, "kT = 3 eV": {"value": 8.2e-16, "with_the_methods'_highest_and_lowest_ionisation_energies": [7.9e-16, 8.5e-16]}, "kT = 5 eV": {"value": 7e-15, "with_the_methods'_highest_and_lowest_ionisation_energies": [6.9e-15, 7.1e-15]}, "kT = 10 eV": {"value": 4.9e-14, "with_the_methods'_highest_and_lowest_ionisation_energies": [4.9e-14, 4.9e-14]}}, "on_G₀W₀'s_levels": {"G₀W₀_levels_[binding_eV,kinetic_eV,electrons,make-up]": [[11.3, 31.6, 2, "77% S 3p"], [12.2, 39.9, 2, "68% S 3p, 20% F 2p"], [14.6, 59.4, 2, "53% F 2p, 27% S 3p"], [14.6, 92.7, 2, "99% F 2p"], [15.0, 92.4, 2, "100% F 2p"], [15.1, 74.0, 2, "77% F 2p"], [15.6, 85.6, 6, "94% F 2p"], [16.2, 82.8, 6, "95% F 2p"], [16.7, 75.7, 2, "83% F 2p"], [17.7, 69.0, 4, "70% F 2p, 25% Mo 4d"], [18.1, 70.0, 4, "68% F 2p, 26% Mo 4d"], [18.8, 79.4, 2, "71% F 2p, 21% Mo 4d"], [23.7, 14.1, 2, "72% S 3s"], [36.4, 109.9, 6, "94% F 2s"], [37.3, 105.3, 4, "85% F 2s"], [51.9, 50.8, 6, "95% Mo 4p", "DFT's"], [79.1, 33.6, 2, "97% Mo 4s", "DFT's"], [674.9, 1012.9, 10, "100% F 1s", "DFT's"]], "BEB_cross_section_Å²": {"12 eV": 0.0698, "15 eV": 0.605, "20 eV": 2.81, "30 eV": 7.04, "50 eV": 11.3, "70 eV": 12.9, "100 eV": 13.5, "200 eV": 12.0, "500 eV": 7.74, "1000 eV": 4.88}, "its_peak": {"eV": 102, "Å²": 13.5}, "BEB_rate_coefficient_for_Maxwellian_electrons_m³_per_s": {"kT = 2 eV": 1e-16, "kT = 3 eV": 1.2e-15, "kT = 5 eV": 1e-14, "kT = 10 eV": 6.8e-14}, "agreement": "Its first level, at 11.29 eV, is 2% above ωB97M-V's vertical ionisation energy. Its peak is 24% above that on Hartree–Fock's levels, and its rate at kT = 3 eV is 41% above theirs."}, "in_ωB97M-V": {"dipole_moment_D": 2.25, "mean_polarisability_Å³": 10.8}, "atoms_in_ωB97X-D3(BJ)_Å": "Mo 0.000 0.000 0.000; F -0.563 0.646 -1.613; F 1.193 -0.981 -0.968; F 0.531 1.744 0.289; F -1.485 0.483 0.967; F 1.081 -0.360 1.428; S -1.145 -2.012 -0.051; H -2.229 -1.656 0.649", "run_times": ["ωB97X-D3(BJ) relaxations of a neutral species, with its vibrations, and its single points in four functionals and with spin–orbit coupling, and its ions at that structure, its Hartree–Fock orbitals and its dipole in small fields, in PySCF (8 atoms): 902 s on 8 vCPUs (AMD EPYC).", "ωB97X-D3(BJ) single points of a neutral and its cation, with the neutral's Hartree–Fock orbitals and G0W0 levels, in PySCF (8 atoms): 147 s on 4 vCPUs (Intel Xeon)."]}